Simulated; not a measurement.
{"formula": "Mg4Rh7P6", "space_group": "Im-3m", "property": "phonon-limited electrical resistivity", "method": {"name": "Harmonic phonons and their coupling to the electrons by linear response in r²SCAN, without spin–orbit coupling, and then the Boltzmann equation, whose result our own script scales to the converged plasma energy", "program": "dft", "known_error": "In our tests it gave 0.35 to 1.6 times the measured resistivities of 37 compounds, and typically 0.85 times."}, "notes": ["The mesh of phonons stands for a supercell 14 Å wide. The electrons' smearing of 0.4 eV, with which the phonons were calculated, can hide a weak charge-density wave. For the sums over the Fermi surface, the phonons and their coupling were interpolated onto a much denser mesh.", "The wire is a square one along an edge of the cubic cell, whose walls scatter every electron diffusely. Wires in other directions may differ: in our two tests on cubic metals, they gave up to 7% more in NiAl, and about twice as much in ReO₃.", "In our tests on 20 superconductors, λ in r²SCAN was typically 1.5 times the value inferred from experiment."], "caution": "Some of these results are doubtful; see the notes after them.", "structure": {"cell": {"a": 7.849}, "sites": [["Mg", "8c", 0.25, 0.25, 0.25], ["Rh", "2a", 0, 0, 0], ["Rh", "12d", 0.25, 0, 0.5], ["P", "12e", 0.3198, 0, 0]], "relaxed_in": "r²SCAN", "starting_structure": "a measured one from the Crystallography Open Database"}, "values": {"resistivity_300K_microohm_cm": 63, "resistivity_rise_300K_percent_per_K": 0.39, "resistivity_77K_microohm_cm": 7.2, "resistivity_of_8nm_wire_along_best_of_three_axes_300K_microohm_cm": 91, "current_weighted_mean_free_path_300K_nm": 5.5, "drude_lifetime_300K_fs": 13, "electronic_thermal_conductivity_by_wiedemann_franz_300K_W_per_m_K": 12, "plasma_energy_eV": 2.4, "root_mean_square_fermi_speed_1e6_m_per_s": 0.32, "states_of_both_spins_at_fermi_level_per_eV_per_atom": 0.3, "electron_phonon_coupling_lambda": 0.36, "transport_electron_phonon_coupling": 0.38, "phonon_energy_below_which_half_of_the_transport_coupling_lies_meV": 22, "phonon_energy_below_which_half_of_the_resistivity_at_77K_lies_meV": 16}, "ground_state": {"method": "r²SCAN", "program": "dft", "energy_above_hull_meV_per_atom": 0, "magnetic_order": "none"}, "notes_on_the_results": {"notes": ["The density of states is averaged over much less than 0.1 eV, and a mean over that range differs from it.", "In μΩ cm, the resistivity is 1207 times the transport coupling, λ_tr, over the square of the plasma energy in eV, times 0.92 for how fully 300 K excites the phonons, and times 0.88 for the rest: the current favours the states that scatter least, and the bands change within kT of the Fermi level. The rise with temperature and the value at 77 K are by Ziman's formula, which at 77 K lay 10 to 80% above the full Boltzmann equation in our tests.", "The mean free path isn't scaled to the converged plasma energy, and its convergence with the mesh for the Fermi surface wasn't checked. With an eighth of the points on the mesh for the Fermi surface, the resistivity comes out 3% lower, and the wire's differs by 2%. The density of states on the mesh for the Fermi surface is 4% above the converged one, so λ is probably about as much too high. The figure that is given for the states at the Fermi level is the converged one, and not the mesh's. The phonons' own mesh wasn't refined."]}, "run_times": {"this_property": ["r²SCAN single point, 2 runs (17 atoms): 7 s (32 k-points) and 18 s (8×8×8 k-mesh) on 4 vCPUs (AMD EPYC).", "r²SCAN relaxation (17 atoms, 6×6×6 k-mesh, 3 steps): 8 s on 16 vCPUs (AMD EPYC).", "r²SCAN DFPT electron–phonon coupling with its ground state, Boltzmann resistivity and Eliashberg equations (17 atoms, 4×4×4 k-mesh, 2×2×2 q-mesh, 12×12×12 fine k- and q-mesh): 48 min on 60 vCPUs (Intel Xeon).", "Together these used 48 vCPU-hours."]}}